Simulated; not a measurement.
{"material": "amorphous Mg₅₄Ti₂₁Fe₁₈Ni₇", "nominal_atomic_percent": {"Fe": 18.0, "Mg": 54.0, "Ni": 7.0, "Ti": 21.0}, "how_its_cells_were_made": "The learned potential PET-OMat-S 1.0 cooled 6 melts of about 100 atoms (starting temperature 1500 to 1600 K) at 16 to 18 K/ps, with its pressure corrected to DFT's, to 45% of their starting temperature, and then to 300 K in a few ps. VASP, in r²SCAN at one k-point, with collinear spin from a ferromagnetic start, then relaxed each glass's atoms and volume at 0 K. So fast a quench leaves more disorder than a real glass has, and the composition may really crystallise or unmix.", "caution": "Some of these results are doubtful; see the notes after them.", "cell": "Number 4 of 6. One cell's values scatter about the glass's.", "atoms_in_the_cell": {"Fe": 18, "Mg": 54, "Ni": 7, "Ti": 21}, "structure": {"method": "A learned potential's quench, relaxed in r²SCAN by VASP.", "cubic_cell_side_angstrom": 12.252, "positions_angstrom": {"Fe": [[5.54, 7.22, 3.0], [11.8, 7.57, 4.86], [2.41, 9.93, 10.67], [0.65, 11.46, 9.88], [11.19, 9.19, 1.27], [3.1, 10.99, 4.08], [11.38, 9.64, 3.85], [12.22, 9.77, 6.13], [9.32, 9.78, 9.98], [4.36, 11.49, 10.84], [5.38, 11.06, 8.0], [9.34, 8.08, 12.16], [2.2, 0.13, 11.39], [0.85, 10.71, 0.26], [4.52, 9.16, 11.43], [2.67, 7.4, 2.72], [2.96, 7.92, 7.03], [4.05, 6.93, 4.93]], "Mg": [[8.86, 3.67, 5.94], [6.69, 7.51, 10.59], [8.86, 5.3, 11.23], [11.59, 6.58, 11.9], [10.95, 5.15, 3.94], [11.32, 3.88, 1.2], [0.18, 3.95, 6.35], [3.87, 3.91, 5.06], [3.62, 1.31, 3.76], [0.27, 6.93, 7.39], [7.7, 1.45, 4.28], [8.2, 11.81, 8.34], [8.16, 2.68, 8.98], [8.71, 10.69, 3.06], [7.54, 8.88, 7.79], [7.17, 2.8, 11.86], [7.2, 8.39, 4.66], [10.17, 7.34, 9.42], [6.8, 10.45, 10.43], [10.73, 1.96, 3.75], [5.15, 0.65, 6.17], [2.84, 5.16, 7.51], [3.4, 2.79, 9.62], [5.76, 4.66, 9.82], [7.09, 6.08, 1.23], [9.36, 10.84, 0.09], [3.38, 6.85, 10.19], [4.35, 4.46, 12.25], [0.99, 4.98, 10.02], [5.89, 1.07, 9.5], [10.21, 2.65, 10.92], [1.72, 0.59, 1.86], [7.92, 5.64, 8.21], [7.41, 11.06, 5.79], [6.66, 5.37, 4.65], [1.62, 2.81, 12.12], [5.36, 6.69, 7.39], [6.73, 9.13, 1.18], [5.83, 2.87, 2.4], [9.12, 1.24, 1.31], [1.22, 3.1, 3.63], [4.21, 1.5, 0.28], [2.39, 1.81, 6.69], [10.3, 1.64, 7.38], [8.63, 4.0, 2.57], [10.62, 4.54, 8.59], [1.78, 5.38, 1.16], [5.88, 3.36, 7.14], [6.58, 12.16, 0.46], [0.54, 1.93, 9.29], [10.28, 11.78, 5.44], [11.82, 0.69, 12.08], [9.55, 6.87, 6.15], [5.73, 11.61, 3.25]], "Ni": [[0.88, 7.65, 9.96], [9.81, 6.07, 1.42], [8.46, 0.57, 10.83], [0.0, 1.46, 5.73], [3.23, 3.24, 2.04], [9.59, 9.31, 5.37], [7.61, 1.41, 6.8]], "Ti": [[4.77, 9.39, 6.03], [9.61, 7.77, 2.95], [4.15, 5.39, 2.74], [1.7, 8.29, 0.11], [0.26, 11.92, 7.42], [3.05, 11.98, 8.89], [4.27, 9.15, 3.24], [1.68, 6.03, 4.56], [11.4, 11.44, 2.26], [3.61, 10.7, 0.86], [11.64, 9.44, 10.82], [0.93, 11.83, 4.6], [4.24, 9.26, 8.86], [4.31, 7.44, 0.84], [1.29, 9.46, 8.37], [0.04, 7.33, 2.5], [2.81, 10.95, 6.53], [1.42, 9.88, 2.52], [10.54, 9.72, 7.8], [1.87, 8.8, 4.98], [10.55, 11.93, 9.73]]}}, "density": {"method": "The volume that VASP's r²SCAN gave after the learned potential's quench.", "known_error": "Against 31 measured amorphous metals it was 3% high on average, and its root-mean-square error in a change was 9%.", "g_per_cm3": 3.37}, "notes_on_the_results": {"caution": ["Some or all of this alloy's cells have partly unmixed, into domains about as wide as a cell. So the values can depend on the cell's size, and needn't be a uniform glass's."]}}